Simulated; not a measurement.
{"material": "amorphous Al₅₄La₄₆ oxynitride with 20% N", "family": "amorphous high-κ oxides", "design": {"base": "Al", "second": "La", "second_percent": 46, "third": null, "third_percent": 0, "fourth": null, "fourth_percent": 0, "nitrogen": 20}, "nominal_atomic_percent": {"Al": 22.85, "La": 19.46, "N": 11.54, "O": 46.15}, "method": "One cell of this glass, which learned potentials quenched from the melt and DFT then relaxed. One cell's values scatter about the glass's. Springs kept the hot anions from pairing. So fast a quench leaves more disorder than a real glass has, and the composition may really crystallise or unmix. VASP then calculated the cells in r²SCAN+rVV10 at one k-point, without spin. A cell counts as relaxed if no force is over 0.15 eV/Å. A learned potential proposes how the ions follow a strain or a field, and directions in which it slides are pinned. That can leave one cell's modulus a fifth too high. The moduli are Voigt's averages, an upper bound. Neighbours are counted within 1.32 times the cation's usual distance to its three nearest anions, and their means are over the cations. The mean bond length averages each kind of bond's median. The formation energy is from the elements' crystals and molecules, whose runs had their own cutoff and k-meshes, with no correction. The electrons' responses are plain r²SCAN's. The spectrum is of independent electrons on a finer mesh, with the empty bands raised by HSE06's shift. Tauc's line is fitted where α is 30,000 to 200,000 per cm, and no gap is given where it ends well below the cells' lowest transitions. The index is at 633 nm, from ε∞ in a finite field, with that spectrum's dispersion.", "check_against_measurements": {"summary": "Against measurements on dense films and bulk glasses of oxides and oxynitrides, this method's mean error, and its root-mean-square error in a change, were: density 1% low and 5% (45 cases); Young's modulus 18% low and 21% (29 cases); index 1% high and 3% (34 cases); dielectric constant κ 3% low and 37% (76 cases); Tauc gap 13% low and 23% (31 cases, and 1 with no value). Over amorphous materials of all sorts, they were 1% high and 2% for 50 bond lengths, and 1% high and 13% for 53 coordination numbers. No formation energy or thermal conductivity was compared.", "properties": {"density": {"bar": "met", "least_change_taken_as_resolved": "12%"}, "Young's modulus": {"bar": "missed, with an error in a change of 21% (23% among films), against a bar of 11% and 64% for predicting no change", "least_change_taken_as_resolved": "26%"}, "refractive index": {"bar": "missed, with an error in a change of 4.1% among films, against a bar of 3.5% and 19% for predicting no change", "least_change_taken_as_resolved": "7%"}, "dielectric constant κ": {"bar": "missed, with an error in a change of 37% (45% among films), against a bar of 15% and 90% for predicting no change", "least_change_taken_as_resolved": "57%"}, "Tauc gap": {"bar": "missed, with an error in a change of 23%, against a bar of 9% and 39% for predicting no change", "least_change_taken_as_resolved": "26%"}, "mean bond length": {"bar": "missed, with an error in a change of 2.7% among films, against a bar of 2% and 22% for predicting no change", "least_change_taken_as_resolved": "4%"}, "mean coordination number": {"bar": "missed, with an error in a change of 13% (15% among films), against a bar of 10% and 69% for predicting no change", "least_change_taken_as_resolved": "17%"}}}, "known_limit": "In the comparison with measurements, five of nine films with much La or Zr had a calculated κ of 1.6 to 1.8 times the measured one, though two of LaLuO₃ had a third too little. So a rise in κ that comes from adding either may not be real.", "atoms_in_the_cell": {"Al": 22, "La": 19, "N": 11, "O": 45}, "density_g_per_cm3": 4.808, "youngs_modulus_gpa": 100.458, "mean_coordination": 5.293, "mean_bond_length_angstrom": 2.219, "formation_energy_ev_per_atom": -3.057, "static_dielectric_constant": 17.025, "refractive_index": 1.974, "tauc_gap_ev": 3.843, "bulk_modulus_gpa": 103.191, "shear_modulus_gpa": 37.547, "electronic_dielectric_constant": 3.765, "hse06_gap_between_levels_at_gamma_ev": 3.41, "failures": [], "structure_from_the_learned_potential": {"cubic_cell_side_angstrom": 11.224, "positions_angstrom": {"Al": [[8.79, 4.933, 5.409], [9.907, 10.327, 10.724], [4.874, 10.487, 10.208], [3.957, 2.816, 10.54], [10.152, 2.3, 9.9], [5.037, 10.956, 4.902], [10.329, 1.2, 3.996], [4.644, 6.14, 3.623], [1.997, 6.655, 4.695], [8.454, 4.888, 10.635], [11.178, 2.787, 6.493], [5.813, 5.31, 5.753], [7.655, 9.753, 8.836], [1.268, 2.244, 8.717], [7.773, 9.646, 6.415], [6.646, 4.292, 7.951], [5.564, 4.555, 1.249], [9.896, 7.934, 4.969], [7.415, 9.098, 0.299], [1.484, 3.773, 0.071], [0.339, 6.028, 10.96], [1.004, 7.824, 6.708]], "La": [[3.912, 1.035, 7.905], [11.211, 8.742, 1.952], [1.662, 10.386, 4.715], [10.613, 11.046, 7.659], [9.154, 6.97, 8.371], [4.73, 8.257, 6.973], [2.041, 8.99, 9.663], [11.059, 4.616, 3.295], [8.027, 2.942, 2.271], [4.727, 1.347, 1.88], [5.65, 6.436, 10.099], [2.662, 5.312, 8.124], [4.18, 8.777, 2.111], [7.084, 1.503, 10.238], [3.126, 2.949, 4.769], [7.539, 6.755, 2.36], [7.147, 1.789, 6.102], [7.883, 10.497, 3.023], [1.155, 0.85, 1.512]], "N": [[7.268, 4.272, 6.143], [4.854, 1.377, 5.68], [4.693, 1.108, 10.452], [10.671, 2.338, 8.168], [0.521, 7.789, 4.847], [7.117, 8.463, 7.653], [6.697, 10.21, 10.279], [7.584, 5.288, 9.104], [5.213, 6.26, 1.913], [4.995, 4.269, 10.741], [5.743, 3.213, 2.492]], "O": [[10.781, 10.926, 3.176], [2.773, 2.785, 0.738], [1.144, 9.51, 7.124], [8.729, 4.982, 3.611], [9.43, 9.403, 5.885], [6.708, 10.354, 5.24], [1.488, 5.03, 10.06], [9.232, 8.196, 3.353], [7.529, 7.432, 11.089], [3.609, 7.313, 8.957], [2.487, 1.204, 3.376], [5.136, 10.736, 3.176], [9.516, 0.673, 10.105], [0.924, 7.606, 0.113], [9.264, 6.56, 5.905], [5.881, 6.828, 4.804], [6.313, 2.551, 8.202], [3.801, 9.869, 5.503], [2.576, 6.968, 6.354], [11.163, 1.199, 5.562], [7.447, 4.864, 0.892], [9.404, 9.367, 9.301], [5.196, 5.369, 7.46], [1.698, 3.034, 6.852], [6.607, 8.956, 1.859], [9.896, 5.904, 10.538], [10.233, 3.878, 5.542], [4.251, 10.085, 8.572], [7.991, 11.067, 7.601], [2.874, 2.948, 9.135], [3.241, 7.212, 3.641], [4.486, 4.755, 4.728], [9.029, 9.687, 0.864], [7.193, 0.942, 1.422], [1.965, 9.783, 2.504], [0.449, 6.982, 8.124], [3.792, 9.515, 11.198], [0.562, 2.414, 10.596], [1.634, 0.535, 8.507], [0.553, 4.853, 1.122], [1.726, 4.951, 4.412], [8.936, 3.171, 10.784], [8.584, 1.355, 4.143], [10.852, 2.375, 2.779], [0.35, 10.31, 0.02]]}}, "structure_relaxed_by_dft": {"cubic_cell_side_angstrom": 11.236, "positions_angstrom": {"Al": [[8.828, 4.945, 5.417], [9.905, 10.35, 10.728], [4.887, 10.475, 10.216], [3.96, 2.774, 10.555], [10.153, 2.311, 9.927], [5.033, 10.944, 4.904], [10.345, 1.205, 4.01], [4.636, 6.106, 3.576], [2.009, 6.685, 4.704], [8.465, 4.896, 10.665], [11.21, 2.791, 6.509], [5.842, 5.313, 5.717], [7.665, 9.793, 8.834], [1.266, 2.241, 8.766], [7.78, 9.674, 6.408], [6.659, 4.309, 7.93], [5.616, 4.522, 1.292], [9.903, 7.953, 4.968], [7.407, 9.1, 0.285], [1.492, 3.777, 0.071], [0.346, 6.034, 10.966], [0.973, 7.855, 6.706]], "La": [[3.879, 1.004, 7.898], [11.215, 8.763, 1.958], [1.678, 10.406, 4.728], [10.604, 11.076, 7.663], [9.132, 6.985, 8.398], [4.735, 8.251, 7.046], [2.012, 8.982, 9.692], [11.097, 4.635, 3.301], [8.092, 2.945, 2.274], [4.791, 1.385, 1.895], [5.615, 6.372, 10.183], [2.608, 5.324, 8.076], [4.178, 8.787, 2.118], [7.05, 1.564, 10.238], [3.14, 2.943, 4.767], [7.503, 6.758, 2.427], [7.121, 1.8, 6.073], [7.916, 10.501, 3.017], [1.15, 0.858, 1.518]], "N": [[7.294, 4.284, 6.14], [4.826, 1.366, 5.67], [4.666, 1.063, 10.456], [10.697, 2.377, 8.196], [0.515, 7.805, 4.832], [7.126, 8.495, 7.653], [6.716, 10.253, 10.288], [7.586, 5.273, 9.124], [5.173, 6.239, 1.846], [5.126, 4.107, 10.814], [5.802, 3.239, 2.591]], "O": [[10.771, 10.94, 3.175], [2.777, 2.778, 0.736], [1.097, 9.543, 7.109], [8.779, 5.006, 3.618], [9.434, 9.427, 5.868], [6.713, 10.371, 5.224], [1.487, 5.03, 10.056], [9.239, 8.19, 3.342], [7.485, 7.451, 11.026], [3.603, 7.273, 8.986], [2.476, 1.218, 3.376], [5.107, 10.751, 3.172], [9.508, 0.687, 10.108], [0.927, 7.615, 0.12], [9.281, 6.584, 5.922], [5.98, 6.761, 4.662], [6.31, 2.563, 8.176], [3.81, 9.86, 5.54], [2.56, 7.023, 6.368], [11.189, 1.201, 5.572], [7.483, 4.9, 0.929], [9.425, 9.403, 9.283], [5.202, 5.389, 7.43], [1.731, 3.013, 6.855], [6.611, 8.959, 1.852], [9.905, 5.915, 10.559], [10.262, 3.886, 5.56], [4.262, 10.071, 8.579], [8.0, 11.102, 7.58], [2.881, 2.95, 9.156], [3.265, 7.214, 3.652], [4.452, 4.793, 4.76], [9.025, 9.682, 0.848], [7.21, 0.973, 1.448], [1.965, 9.796, 2.507], [0.45, 7.018, 8.145], [3.817, 9.48, 11.201], [0.555, 2.42, 10.623], [1.616, 0.527, 8.549], [0.577, 4.87, 1.122], [1.72, 4.974, 4.456], [8.943, 3.182, 10.834], [8.597, 1.349, 4.153], [10.846, 2.385, 2.784], [0.341, 10.334, 0.013]]}}, "run_times": ["melt and quench on the learned potential PET-MAD-S 1.6 (with VASP's single points, to correct its pressure), 6 runs (97 to 104 atoms): 8,127 to 8,889 s each on 4 vCPUs (AMD EPYC).", "r²SCAN+rVV10 relaxation in VASP, 6 runs (97 to 104 atoms): 330 to 953 s each on 16 vCPUs (AMD EPYC, Intel Xeon).", "r²SCAN response to a field in VASP, 4 runs (97 to 104 atoms): 1,661 to 3,128 s each on 16 vCPUs (AMD EPYC, Intel Xeon).", "r²SCAN+rVV10 force constants in VASP, 4 runs (97 to 104 atoms): 746 to 1,619 s each on 16 vCPUs (AMD EPYC, Intel Xeon).", "r²SCAN+rVV10 elastic constants in VASP, 6 runs (97 to 104 atoms): 983 to 2,193 s each on 16 vCPUs (AMD EPYC, Intel Xeon).", "HSE06 levels in VASP, 4 runs (97 to 104 atoms): 341 to 421 s each on 16 vCPUs (AMD EPYC, Intel Xeon).", "r²SCAN optical spectrum in VASP, 4 runs (97 to 104 atoms): 833 to 1,389 s each on 16 vCPUs (AMD EPYC, Intel Xeon)."]}